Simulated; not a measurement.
{"formula": "Mg3CoAl3Si2", "space_group": "P-62m", "property": "orbital make-up of the electronic states", "method": {"name": "r²SCAN, with Löwdin's projections of the states", "program": "our DFT code", "known_error": "In our tests on 61 crystals, our DFT code and VASP agreed within 0.05 eV on a centre and 1 point on a share nine times in ten, but another choice of orbitals often changes a share by 10 to 60% of itself, and typically moves a centre by 0.1 eV, or by 0.3 for an early metal's d and 0.7 for a metal's p."}, "notes": ["Our DFT code projects the states on free atoms' orbitals, made orthogonal by Löwdin's method, and our own script averages over energy, so counts and shares are approximate.", "A shell's centre is the mean energy of the middle 80% of its filled states, over all its element's atoms, and its marks are the means around their 10% and 90% points. Its count includes its share of the bonds, so a formally empty shell has one too.", "Energies are from the Fermi level, and states are counted down to −12 eV, or −17 for Al 3p and Si 3p. A shell may have gaps between its marks, so its centre is a mean and needn't be a level. Weight in a distant band can pull a mark far out, and the centre too.", "Densities of states are of both spins, and are converged to about 5%, except beside narrow peaks and in dips. Those at the Fermi level are averaged over about 0.1 eV, so beside a steep edge they take in its tail.", "The rest of the states lies in shells that aren't named, such as most elements' outer s, or in no orbital, as between the atoms. Most metals' empty p shells aren't projected on, so their neighbours' counts and shares take in part of that weight.", "The remaining notes are on the crystal's structure and ground state.", "r²SCAN puts the magnetic metals Cr, Fe and Co too low in energy beside many of their compounds, so one that has been made can seem unstable, most of all where that element is among its competing phases."], "values": {"filled_shells": {"Co 3d": {"electrons_per_atom": 8.2, "centre_eV": -1.44, "lower_mark_eV": -2.7, "upper_mark_eV": -0.6}, "Al 3p": {"electrons_per_atom": 2.5, "centre_eV": -3.79, "lower_mark_eV": -8.3, "upper_mark_eV": -0.9}, "Si 3p": {"electrons_per_atom": 3.6, "centre_eV": -2.95, "lower_mark_eV": -6.3, "upper_mark_eV": -0.6}}, "states_at_the_fermi_level_per_eV_per_atom": 0.23, "mean_states_per_eV_per_atom_in_ranges_from_the_fermi_level": {"−1.5 to 0 eV": 0.69, "−0.3 to 0 eV": 0.32, "0 to 0.3 eV": 0.19, "0 to 1.5 eV": 0.26}, "shares_at_the_fermi_level_percent": {"Si 3p": 43, "Al 3p": 23, "Co 3d": 17, "the rest": 18}, "states_at_the_fermi_level_per_eV_per_atom_of_its_element": {"Co 3d": 0.34, "Al 3p": 0.15, "Si 3p": 0.43}}, "structure": {"cell": {"a": 6.882, "c": 3.567}, "sites": [["Mg", "3f", 0.3878, 0, 0], ["Co", "1a", 0, 0, 0], ["Al", "3g", 0.7592, 0, 0.5], ["Si", "2d", "1/3", "2/3", 0.5]], "relaxed_in": "r²SCAN", "starting_structure": "a calculated one from the Alexandria database"}, "ground_state": {"method": "r²SCAN", "program": "our DFT code", "energy_above_hull_meV_per_atom": 119, "magnetic_order": "none"}, "notes_on_the_results": {"notes": ["Within 1.5 eV of the Fermi level the density of states, per eV and atom and averaged over about 0.1 eV, is highest (1.18) at −1.40 eV. It stays above half of that from −2.18 to −0.63 eV, which reaches beyond those 1.5 eV. Within 1.5 eV of the Fermi level it is lowest (0.12) at +0.50 eV."]}, "run_times": {"this_property": ["Our DFT code, r²SCAN single point with density of states (9 atoms, 360 k-points, 2,178-point k-mesh for the density of states): 72 s on 4 vCPUs (Intel Xeon)."]}}